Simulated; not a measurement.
{"formula": "Y4Rh7P6", "space_group": "Im-3m", "property": "electric field gradients and quadrupole couplings", "method": {"name": "r²SCAN", "program": "dft", "known_error": "In our tests on 74 crystals, 83 quadrupole couplings of various elements lay typically 10% from the measured ones, and within 25% four times in five, though small ones can be far off."}, "notes": ["The gradients are for atoms at rest. Vzz is the tensor's principal value of largest size. A site's number counts its element's sites in the structure's order."], "caution": "Some of these results are doubtful; see the notes after them.", "structure": {"cell": {"a": 8.167}, "sites": [["Y", "8c", 0.25, 0.25, 0.25], ["Rh", "2a", 0, 0, 0], ["Rh", "12d", 0.25, 0, 0.5], ["P", "12e", 0.3263, 0, 0]], "relaxed_in": "r²SCAN", "starting_structure": "a calculated one from the Alexandria database"}, "values": {"sites": {"Y": {"Vzz_1e21_V_per_m2": 12.3, "asymmetry": 0.0}, "Rh1": {"Vzz_1e21_V_per_m2": 0.0}, "Rh2": {"Vzz_1e21_V_per_m2": -0.44, "asymmetry": 0.0}, "P": {"Vzz_1e21_V_per_m2": 2.39, "asymmetry": 0.0, "Vzz_axis": "along ⟨100⟩ (towards a neighbouring Rh)"}}}, "ground_state": {"method": "r²SCAN", "program": "dft", "energy_above_hull_meV_per_atom": 96, "magnetic_order": "none"}, "notes_on_the_results": {"notes": ["Among the atoms of P, Vzz lies along 3 different directions.", "By Löwdin's projections, P's p orbital along the axis of Vzz holds 1.18 electrons, and the two across it 1.24 each on average. These counts move charge from anions to cations, so they compare only between sites with like neighbours, and to about 0.03 electron. In our tests an imbalance of under 0.2 electron followed the gradient poorly.", "At Y and Rh2, a coarser mesh of k-points may change the gradient by up to a quarter, or by 0.04 × 10²¹ V/m² where it is small."]}, "run_times": {"this_property": ["r²SCAN single point with electric field gradients (17 atoms, 9×9×9 k-mesh): 7 s on 16 vCPUs (Intel Xeon).", "r²SCAN single point with electric field gradients (17 atoms, 7×7×7 k-mesh): 17 s on 4 vCPUs (Intel Xeon).", "r²SCAN single point (17 atoms, 7×7×7 k-mesh): 27 s on 4 vCPUs (Intel Xeon).", "Together these used 4.8 vCPU-minutes."]}}